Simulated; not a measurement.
{"title": "The residual resistivity of Rh (fcc) with Ru on sites of Rh, 25.0 for each 100 of all its sites", "composition, at.%": {"Rh": 75.0, "Ru": 25.0}, "the perfect crystal": "Rh (fcc), Fm-3m (225)", "series": ["The residual resistivity of Rh (fcc) with Ru on sites of Rh", "The residual resistivity of Rh (fcc) with defects, about 25 for each 100 of all the crystal's sites", "The residual resistivity of metals with Ru on sites of the host, about 25 for each 100 of all the crystal's sites"], "method": "The Kubo–Greenwood formula, summed by our own script on the levels and velocities of plane-wave PAW DFT in VASP 6.6.1, in r²SCAN, PBEsol and LDA, all on structures that PBEsol relaxed at 400 eV on 2×2×2 k-points. Each method has one self-consistent run on each cell, on 8 other inequivalent k-points, at 400 eV, with a Gaussian smearing of 0.1 eV and the PBE PAW datasets Ru and Rh. The runs have no spin, and no moments were tried. A periodic cell conducts perfectly by itself, so each one's conductivity, as a mean over directions, was summed with an added scattering rate η of 0.1 to 0.5 eV (a Lorentzian's half width), and fitted to 1/(ρ + aη) + cη. The result is the cells' mean ρ, and the extrapolation is our own. The atoms are at rest, so it leaves out phonons, as well as grain boundaries, surfaces, spin–orbit coupling and localisation beyond the cell.", "structures found by": "Three supercells of different shapes each had 208 Rh sites. In each, 52 random Rh atoms were replaced by Ru. Each cell was shaken and relaxed on the learned potential PET-MAD, and PBEsol then relaxed its atoms and its cell. The disorder is frozen in, and wasn't annealed. We didn't calculate whether the crystal would hold so much, or would hold it in this form, so a real film may instead have other defects, clusters or a second phase.", "our tests": "We compared about 680 of our results with about 3 defects for each 100 sites, in PBEsol, with the dilute limit by another method and program, which they needn't match exactly. In hosts with ample carriers, about 530 defects with no spin gave a median of 0.99 times that limit, with four fifths between 0.78 and 1.22 times, and all between 0.3 and 2.5. Another 70 weak scatterers, whose limit is under 5 µΩ·cm, gave 0.8 to 2.3 times, and 34 that were run with spin 0.2 to 1.9. In semimetals and other hosts with few carriers, 46 gave 0.1 to 3.3 times. That leaves out the cases that we call unresolved and ten whose guests lay in another place, and no larger amount was compared. The functionals share these errors, so their spread is no bound on them.", "lab check": "This method narrowly passed its lab check on crystals. r²SCAN (or PBEsol, for three with moments) was off by a factor of 1.32 on average, where our limit for passing is 1.35, against the measured residual resistivities of 21 crystals with 2 to 26% of vacancies or solutes. It gave 0.6 to 1.3 times the measured value, but 3.5 times for one nitride whose perfect crystal is unstable. It put in the right order all ten pairs that differ only in amount, and whose measured values differ by over 20%. None had interstitials or exchanged atoms, and none was of NiAl, TiN, Ru, Mo, Rh or Ir.", "results": {"r²SCAN": {"the residual resistivity, in µΩ·cm": 8.6, "the same from each cell alone, µΩ·cm": [8.4, 9.6, 7.9], "the same from η of 0.2 to 0.6 eV, µΩ·cm": 9.4, "the same for the perfect crystal, which should give zero, µΩ·cm": 0.3, "states at the Fermi level, per eV and atom": 1.1, "the perfect crystal's states there": 1.1}, "PBEsol": {"the residual resistivity, in µΩ·cm": 8.2, "the same from each cell alone, µΩ·cm": [8.0, 8.9, 7.8], "the same from η of 0.2 to 0.6 eV, µΩ·cm": 9.0, "the same for the perfect crystal, which should give zero, µΩ·cm": 0.3, "states at the Fermi level, per eV and atom": 1.1, "the perfect crystal's states there": 1.2}, "LDA": {"the residual resistivity, in µΩ·cm": 8.2, "the same from each cell alone, µΩ·cm": [7.9, 8.8, 7.8], "the same from η of 0.2 to 0.6 eV, µΩ·cm": 8.9, "the same for the perfect crystal, which should give zero, µΩ·cm": 0.3, "states at the Fermi level, per eV and atom": 1.1, "the perfect crystal's states there": 1.2}}, "the methods' range, as % of their mean": 5, "the resistivity over the number of defects for each 100 of all the sites, µΩ·cm": {"r²SCAN": 0.34, "PBEsol": 0.33, "LDA": 0.33}, "each element's rough share of the states at the Fermi level within the atoms' spheres, in r²SCAN, %": {"Rh": 75, "Ru": 25}, "the relaxed cells, in PBEsol": {"density, g/cm³": 12.7, "the perfect crystal's density, g/cm³": 12.7, "swelling over the perfect crystal with as many sites, % by volume (unsure by 0.5 points or more)": -0.5, "the largest principal strain of any cell against the perfect crystal, at equal volumes, % (unsure by up to 2 points)": 0.1, "rms move of the atoms from their sites, Å": 0.02, "shortest and typical distance from an atom of the first element to the nearest of the second, Å": {"Ru–Ru": [2.58, 2.62], "Ru–Rh": [2.61, 2.63], "Rh–Rh": [2.63, 2.65]}}, "the first cell": {"vectors, Å": [[3.773, -9.419, 9.426], [3.772, -7.534, -11.309], [13.193, 5.646, 0.0]], "atoms, Å": [["Ru", 16.98, -7.55, -5.65], ["Ru", 18.82, -7.54, -3.77], ["Ru", 11.33, -7.54, -7.53], ["Ru", 11.31, -9.42, -5.67], ["Ru", 11.29, -13.2, -1.86], ["Ru", 15.12, -9.41, -1.87], ["Ru", 16.96, -7.56, -1.88], ["Ru", 16.95, -9.42, -0.03], ["Ru", 7.54, -5.65, -9.45], ["Ru", 11.34, -5.66, -5.65], ["Ru", 9.42, -9.42, -3.75], ["Ru", 13.17, -5.65, -3.77], ["Ru", 9.43, -11.28, -1.88], ["Ru", 16.95, -3.75, -1.87], ["Ru", 7.52, -5.66, -5.63], ["Ru", 7.53, -7.53, -3.75], ["Ru", 11.32, -3.78, -3.75], ["Ru", 7.55, -9.4, -1.87], ["Ru", 11.34, -5.62, -1.88], ["Ru", 15.1, -1.9, -1.86], ["Ru", 7.56, -11.28, -0.01], ["Ru", 9.39, -9.45, -0.01], ["Ru", 13.18, -5.62, 0.01], ["Ru", 15.09, -3.78, 0.01], ["Ru", 9.43, -11.28, 1.87], ["Ru", 15.08, -5.62, 1.89], ["Ru", 16.97, -5.65, 3.77], ["Ru", 7.53, -1.87, -5.66], ["Ru", 5.67, -5.66, -3.75], ["Ru", 5.69, -7.53, -1.9], ["Ru", 7.5, -5.68, -1.88], ["Ru", 11.3, -1.89, -1.88], ["Ru", 7.55, -7.55, -0.04], ["Ru", 11.33, -3.79, 0.0], ["Ru", 15.08, -0.01, 0.0], ["Ru", 5.65, -11.31, 1.89], ["Ru", 11.34, -5.64, 1.87], ["Ru", 13.2, -3.8, 1.86], ["Ru", 16.98, -3.77, 5.63], ["Ru", 3.8, -3.78, -3.76], ["Ru", 5.65, -3.77, -1.89], ["Ru", 9.44, -0.01, -1.88], ["Ru", 11.29, 1.87, -1.89], ["Ru", 13.21, -0.02, 1.89], ["Ru", 7.53, -7.52, 3.79], ["Ru", 13.19, -1.86, 3.77], ["Ru", 3.77, -3.77, -0.01], ["Ru", 5.66, -1.88, 0.0], ["Ru", 7.56, -0.02, 0.0], ["Ru", 9.38, 0.0, 1.89], ["Ru", 3.78, -7.55, 3.8], ["Ru", 5.64, -7.55, 5.63], ["Rh", 16.97, -3.78, -9.44], ["Rh", 16.96, -5.67, -7.54], ["Rh", 15.07, -11.29, -3.76], ["Rh", 16.97, -9.4, -3.76], ["Rh", 15.09, -13.18, -1.89], ["Rh", 16.96, -11.3, -1.87], ["Rh", 18.83, -9.41, -1.89], ["Rh", 11.32, -5.67, -9.43], ["Rh", 13.19, -3.77, -9.42], ["Rh", 15.07, -1.88, -9.42], ["Rh", 9.44, -9.4, -7.52], ["Rh", 13.17, -5.67, -7.54], ["Rh", 15.09, -3.77, -7.55], ["Rh", 9.43, -11.28, -5.64], ["Rh", 13.17, -7.53, -5.64], ["Rh", 15.09, -5.66, -5.66], ["Rh", 16.96, -3.76, -5.66], ["Rh", 9.43, -13.2, -3.77], ["Rh", 11.3, -11.29, -3.75], ["Rh", 13.19, -9.42, -3.78], ["Rh", 15.1, -7.55, -3.76], ["Rh", 16.97, -5.66, -3.76], ["Rh", 9.44, -15.06, -1.88], ["Rh", 13.19, -11.31, -1.89], ["Rh", 15.1, -11.28, -0.01], ["Rh", 18.84, -7.53, 0.0], ["Rh", 5.67, -7.52, -9.43], ["Rh", 9.41, -3.78, -9.43], ["Rh", 5.65, -9.41, -7.54], ["Rh", 7.54, -7.52, -7.52], ["Rh", 9.43, -5.66, -7.54], ["Rh", 11.31, -3.78, -7.51], ["Rh", 13.19, -1.88, -7.54], ["Rh", 15.07, -0.01, -7.55], ["Rh", 5.64, -11.32, -5.65], ["Rh", 7.55, -9.42, -5.63], ["Rh", 9.43, -7.52, -5.64], ["Rh", 13.17, -3.78, -5.63], ["Rh", 15.09, -1.89, -5.66], ["Rh", 7.55, -11.3, -3.76], ["Rh", 11.32, -7.54, -3.77], ["Rh", 15.08, -3.78, -3.76], ["Rh", 7.55, -13.16, -1.88], ["Rh", 11.29, -9.43, -1.87], ["Rh", 13.19, -7.52, -1.88], ["Rh", 15.09, -5.65, -1.88], ["Rh", 7.54, -15.07, 0.0], ["Rh", 9.43, -13.17, 0.01], ["Rh", 11.29, -11.29, -0.01], ["Rh", 13.21, -9.42, 0.0], ["Rh", 15.09, -7.53, 0.0], ["Rh", 16.96, -5.64, 0.0], ["Rh", 13.19, -11.31, 1.9], ["Rh", 15.09, -9.43, 1.88], ["Rh", 16.97, -7.53, 1.88], ["Rh", 3.77, -7.53, -7.55], ["Rh", 5.68, -5.66, -7.53], ["Rh", 7.53, -3.76, -7.54], ["Rh", 5.68, -7.53, -5.64], ["Rh", 9.42, -3.79, -5.65], ["Rh", 11.31, -1.89, -5.66], ["Rh", 13.2, -0.01, -5.65], ["Rh", 5.66, -9.4, -3.75], ["Rh", 9.42, -5.65, -3.77], ["Rh", 13.19, -1.89, -3.75], ["Rh", 15.09, 0.0, -3.76], ["Rh", 5.67, -11.3, -1.89], ["Rh", 9.41, -7.54, -1.89], ["Rh", 13.19, -3.78, -1.88], ["Rh", 11.33, -7.52, 0.0], ["Rh", 7.54, -13.15, 1.89], ["Rh", 11.29, -9.44, 1.9], ["Rh", 13.2, -7.5, 1.88], ["Rh", 16.96, -3.78, 1.9], ["Rh", 13.18, -9.44, 3.78], ["Rh", 15.09, -7.51, 3.75], ["Rh", 3.77, -5.65, -5.63], ["Rh", 5.67, -3.77, -5.65], ["Rh", 3.77, -7.54, -3.75], ["Rh", 7.53, -3.79, -3.79], ["Rh", 9.44, -1.89, -3.76], ["Rh", 11.31, -0.01, -3.75], ["Rh", 13.18, 1.88, -3.78], ["Rh", 9.45, -3.79, -1.89], ["Rh", 13.2, -0.02, -1.88], ["Rh", 5.67, -9.42, 0.0], ["Rh", 9.44, -5.65, 0.0], ["Rh", 13.19, -1.9, 0.0], ["Rh", 7.55, -9.43, 1.87], ["Rh", 9.42, -7.53, 1.87], ["Rh", 15.07, -1.88, 1.88], ["Rh", 7.55, -11.32, 3.77], ["Rh", 9.42, -9.43, 3.76], ["Rh", 11.31, -7.53, 3.76], ["Rh", 13.2, -5.65, 3.73], ["Rh", 15.09, -3.77, 3.76], ["Rh", 13.2, -7.56, 5.67], ["Rh", 15.09, -5.66, 5.66], ["Rh", 5.66, -13.16, 3.76], ["Rh", 5.67, -1.91, -3.77], ["Rh", 7.54, -0.01, -3.77], ["Rh", 3.77, -5.64, -1.88], ["Rh", 7.52, -1.88, -1.87], ["Rh", 13.2, 3.76, -1.89], ["Rh", 3.75, -7.54, -0.02], ["Rh", 5.66, -5.65, -0.02], ["Rh", 7.53, -3.77, -0.01], ["Rh", 9.42, -1.87, -0.01], ["Rh", 11.3, -0.01, 0.0], ["Rh", 13.19, 1.85, 0.0], ["Rh", 5.67, -7.53, 1.9], ["Rh", 7.53, -5.67, 1.89], ["Rh", 9.44, -3.79, 1.88], ["Rh", 11.32, -1.88, 1.89], ["Rh", 5.65, -9.41, 3.78], ["Rh", 9.41, -5.66, 3.77], ["Rh", 11.34, -3.77, 3.75], ["Rh", 15.07, -0.03, 3.77], ["Rh", 5.65, -11.3, 5.65], ["Rh", 7.54, -9.41, 5.63], ["Rh", 9.42, -7.53, 5.64], ["Rh", 11.32, -5.66, 5.65], ["Rh", 13.2, -3.78, 5.64], ["Rh", 15.09, -1.89, 5.64], ["Rh", 11.32, -7.55, 7.56], ["Rh", 13.2, -5.67, 7.53], ["Rh", 15.09, -3.77, 7.53], ["Rh", 1.91, -3.77, -1.88], ["Rh", 3.78, -1.91, -1.88], ["Rh", 5.65, -0.01, -1.87], ["Rh", 9.43, 1.85, 0.0], ["Rh", 11.31, 3.75, -0.01], ["Rh", 3.77, -5.64, 1.87], ["Rh", 5.65, -3.76, 1.87], ["Rh", 7.53, -1.87, 1.88], ["Rh", 11.31, 1.85, 1.89], ["Rh", 5.66, -5.69, 3.77], ["Rh", 7.54, -3.75, 3.8], ["Rh", 9.42, -1.88, 3.76], ["Rh", 11.32, -0.01, 3.77], ["Rh", 7.53, -5.67, 5.66], ["Rh", 9.42, -3.76, 5.66], ["Rh", 11.33, -1.88, 5.65], ["Rh", 5.66, -9.41, 7.52], ["Rh", 7.54, -7.53, 7.55], ["Rh", 9.41, -5.65, 7.55], ["Rh", 1.89, -1.9, 0.0], ["Rh", 3.78, 0.0, 0.01], ["Rh", 5.66, 1.88, 0.01], ["Rh", 1.89, -3.79, 1.88], ["Rh", 3.78, -1.9, 1.86], ["Rh", 5.65, 0.0, 1.9], ["Rh", 3.77, -3.76, 3.77], ["Rh", 3.77, -5.67, 5.64], ["Rh", 3.77, -7.53, 7.53], ["Rh", 16.96, -3.78, 9.42]]}, "run_times": ["relaxations with the learned potential PET-MAD, and not DFT, 4 runs (208 atoms): 18 to 39 s each on 4 vCPUs (AMD EPYC, Intel Xeon).", "PBEsol relaxation, in VASP, 4 runs (208 atoms): 1,520 to 3,871 s each on 32 vCPUs (AMD EPYC, Intel Xeon).", "r²SCAN single point with optical matrix elements, in VASP, 6 runs (208 atoms): 2,583 to 8,655 s each on 32 vCPUs (AMD EPYC, Intel Xeon).", "PBEsol single point with optical matrix elements, in VASP, 6 runs (208 atoms): 1,540 to 4,359 s each on 32 vCPUs (AMD EPYC, Intel Xeon).", "LDA single point with optical matrix elements, in VASP, 6 runs (208 atoms): 1,987 to 5,718 s each on 32 vCPUs (AMD EPYC)."]}